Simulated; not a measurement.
{"formula": "Mn2Sc2O7", "space_group": "Fd-3m", "property": "Bader charges", "method": {"name": "r²SCAN+U (U = 1.7 eV on Mn), with Bader's analysis of the density", "program": "our DFT code", "known_error": "In our tests on over 100 crystals, our DFT code's and VASP's mean charges of an element differed by 0.01 e in the median, and by about 0.3 e at most, in perchlorates, where our DFT code's match a calculation with all the electrons."}, "notes": ["Sites are numbered by element in the order of the structure's list, and are given only where an element's atoms differ by 0.05 e or more.", "A Bader charge is not an oxidation state: in a salt it's usually smaller, and in an alloy it also counts how the atoms share the space.", "Our own script averages the atoms' charges, and gives any maximum of the density on a bond between two like atoms of a non-metal or metalloid to those atoms.", "The remaining notes are on the crystal's structure and ground state.", "In our tests on oxides, the gap in r²SCAN with a U missed measured ones by 0.5 eV on average, and was about as often too wide as too narrow.", "r²SCAN+U can choose the wrong magnetic order, or give one to a crystal that really has none."], "values": {"mean_charges_e": {"Mn": 2.04, "Sc": 2.15, "O": -1.2}, "charges_of_unlike_sites_e": {"O1": -1.37, "O2": -1.17}, "mean_basin_volumes_Å3": {"Mn": 6.6, "Sc": 8.5, "O": 11.4}}, "structure": {"origin_choice": 2, "cell": {"a": 9.59}, "sites": [["Mn", "16c", 0, 0, 0], ["Sc", "16d", 0.5, 0.5, 0.5], ["O", "8b", 0.375, 0.375, 0.375], ["O", "48f", 0.3351, 0.125, 0.125]], "relaxed_in": "r²SCAN+U (U = 1.7 eV on Mn)", "starting_structure": "a calculated one from the Materials Project"}, "ground_state": {"method": "r²SCAN+U", "program": "our DFT code", "energy_above_hull_meV_per_atom": 0, "magnetic_order": "ferromagnetic"}, "run_times": {"this_property": ["Our DFT code, r²SCAN+U single point with Bader charges (22 atoms, 6×6×6 k-mesh, spin-polarised): 88 s on 4 vCPUs (Intel Xeon)."]}}